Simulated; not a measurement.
{"formula": "BaSrAg2In2", "space_group": "P-3m1", "property": "Bader charges", "method": {"name": "r²SCAN, with Bader's analysis of the density", "program": "our DFT code", "known_error": "In our tests on over 100 crystals, our DFT code's and VASP's mean charges of an element differed by 0.01 e in the median, and by about 0.3 e at most, in perchlorates, where our DFT code's match a calculation with all the electrons."}, "notes": ["A Bader charge is not an oxidation state: in a salt it's usually smaller, and in an alloy it also counts how the atoms share the space.", "Our own script averages the atoms' charges, and gives any maximum of the density on a bond between two like atoms of a non-metal or metalloid to those atoms.", "Electrons between the atoms, as in an electride, count as an atom's unless the density has a maximum there."], "caution": "The crystal's structure or ground state is in some doubt; see the notes after the results.", "values": {"mean_charges_e": {"Ba": 1.26, "Sr": 1.37, "Ag": -0.84, "In": -0.48}, "mean_basin_volumes_Å3": {"Ba": 30.9, "Sr": 20.3, "Ag": 31.8, "In": 34.4}}, "structure": {"cell": {"a": 4.913, "c": 8.786}, "sites": [["Ba", "1a", 0, 0, 0], ["Sr", "1b", 0, 0, 0.5], ["Ag", "2d", "1/3", "2/3", 0.2789], ["In", "2d", "1/3", "2/3", 0.7269]], "relaxed_in": "r²SCAN", "starting_structure": "a calculated one from the Alexandria database"}, "ground_state": {"method": "r²SCAN", "program": "our DFT code", "energy_above_hull_meV_per_atom": 79, "magnetic_order": "antiferromagnetic"}, "notes_on_the_results": {"notes": ["The remaining notes are on the crystal's structure and ground state.", "Only some starts reach its moments, and DFT often gives such a metal moments that the real one lacks, so this one's may not be real."]}, "run_times": {"this_property": ["Our DFT code, r²SCAN single point with Bader charges (12 atoms, 288 k-points, spin-polarised): 37 s on 16 vCPUs (AMD EPYC)."]}}